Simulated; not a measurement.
{"formula": "K2UGeTe4", "space_group": "P2/m", "property": "band gap", "method": {"name": "HSE06, without phonons or spin–orbit coupling", "program": "dft", "known_error": "We have no test on such magnets, and in our tests on four magnetic dioxides of actinides HSE06 missed the measured gap by 0.3 eV on average."}, "notes": ["Whether the gap is direct is judged in the zone of the magnetic cell, which is twice as large as the crystal's primitive cell and folds its bands.", "Spin–orbit coupling, which is left out, splits the 5f bands of uranium, and may change this gap markedly.", "HSE06 with spin–orbit coupling isn't set up here for magnets.", "The remaining notes are on the crystal's structure and ground state.", "A partly filled 5f shell has several states in r²SCAN, and a calculation can end in one that is up to 0.1 eV per atom above the lowest, with another gap and another ranking of the magnetic orders.", "The ground state's moments on uranium are the spins alone, without the orbital moments that spin–orbit coupling brings. The real moments on uranium, and their order, may be quite different, or they may vanish.", "The ground state's two gaps alone don't show whether spin–orbit coupling has inverted the bands.", "r²SCAN+rVV10 can choose the wrong magnetic order, or give one to a crystal that really has none."], "structure": {"cell": {"a": 7.735, "b": 4.488, "c": 8.368, "beta": 107.57}, "sites": [["K", "1a", 0, 0, 0], ["K", "1e", 0.5, 0.5, 0], ["U", "1f", 0, 0.5, 0.5], ["Ge", "1g", 0.5, 0, 0.5], ["Te", "2m", 0.2405, 0, 0.7081], ["Te", "2n", 0.2651, 0.5, 0.2986]], "relaxed_in": "r²SCAN+rVV10", "starting_structure": "a calculated one from the Alexandria database"}, "values": {"band_gap_eV": 1.51, "gap_type": "indirect", "least_direct_gap_eV": 1.55, "band_gap_with_spin_orbit_eV": null}, "ground_state": {"method": "r²SCAN+rVV10", "program": "dft", "energy_above_hull_meV_per_atom": 38, "band_gap_eV": 0.47, "band_gap_with_spin_orbit_eV": 0.29, "magnetic_order": "antiferromagnetic"}, "run_times": {"this_property": ["HSE06 single point with band energies (16 atoms, 18 k-points, bands at 9 k-points, spin-polarised): 14 min on 16 vCPUs (AMD EPYC).", "HSE06 single point with band energies (16 atoms, 18 k-points, bands at 9 k-points, spin-polarised): 33 min on 32 vCPUs (AMD EPYC).", "PBEsol+U single point, 2 runs (16 atoms, 6 k-points, spin-polarised): 34 to 63 s each on 4 vCPUs.", "PBEsol+U search for the lowest filling of the orbitals (16 atoms, 6 k-points, spin-polarised, light settings): 9.0 min on 4 vCPUs (Intel Xeon).", "Together these used 22 vCPU-hours."]}}